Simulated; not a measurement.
{"formula": "Cu6TaVSe8", "space_group": "P-4m2", "property": "quasiparticle band gap", "method": {"name": "G₀W₀ from r²SCAN with the DFT code's correction for the incomplete basis, without phonons or spin–orbit coupling, but for the values that name the coupling", "program": "The DFT code, with the basis correction from", "known_error": "In our tests on 40 compounds of Cu, G₀W₀ from r²SCAN with the basis correction and the self-energy's diagonal alone missed 26 measured band gaps by 0.3 eV on average (by 14% in the median) and by 0.8 at worst, and was too wide in 6 and too narrow in 20. It lay from 0.19 eV below to 0.78 eV above the 14 measured optical gaps, which excitons can lower, and differed from them by 7% in the median. Spin–orbit coupling was included in those tests."}, "notes": ["Whether the gap is direct is left open, since the calculated cell is nearly 8 copies of a smaller one, whose bands it folds together.", "For the gap with spin–orbit coupling, each band edge is moved as the coupling moves it in r²SCAN."], "values": {"band_gap_eV": 1.76, "gap_type": null, "least_direct_gap_eV": null, "numerical_error_eV": 0.25, "quasiparticle_weight_at_valence_top": 0.72, "quasiparticle_weight_at_conduction_bottom": 0.68, "gap_between_the_same_states_in_r²SCAN_eV": 1.1, "gap_between_the_same_states_with_bare_exchange_eV": 10.7, "band_gap_with_spin_orbit_eV": 1.74}, "structure": {"cell": {"a": 7.95, "c": 5.623}, "sites": [["Cu", "1a", 0, 0, 0], ["Cu", "1b", 0.5, 0.5, 0], ["Cu", "4i", 0.2479, 0.2479, 0.5], ["Ta", "1c", 0.5, 0.5, 0.5], ["V", "1d", 0, 0, 0.5], ["Se", "4j", 0.2406, 0, 0.2583], ["Se", "4k", 0.2486, 0.5, 0.2498]], "relaxed_in": "r²SCAN", "starting_structure": "a calculated one from the Materials Project"}, "ground_state": {"method": "r²SCAN", "program": "dft", "energy_above_hull_meV_per_atom": 0, "band_gap_eV": 1.1, "band_gap_with_spin_orbit_eV": 1.08, "magnetic_order": "none"}, "notes_on_the_results": {"notes": ["On 16 k-points, with the screening and the empty bands cut off at 100 eV, G₀W₀'s gap is an unconverged 1.95 eV between the final edge states. Extrapolating the mesh, from 8 and 16 points, changes that by −0.03 eV. The DFT code's own correction for the incomplete basis, taken from two further runs on that finer mesh, one without it and one with it and with the program's own choice of bands and screening cutoff, changes it by −0.16 eV. The numerical error is about ±0.25 eV, mostly from the basis. The basis's share of that error isn't measured for this crystal, but is taken as 40% of the correction, and at least 0.25 eV.", "The compact d levels of Cu and V converge very slowly with the basis in GW, so where they form a band edge, the gap rests on the DFT code's correction for that basis, and may be off by a few tenths of an eV. Its accuracy isn't established for V, where the error may be larger.", "Spin–orbit coupling changes r²SCAN's gap by under 0.02 eV.", "As is usual, this G₀W₀ takes only the self-energy's diagonal, and linearises the quasiparticle equation. The weights Z are from the runs without the basis correction.", "The DFT code gives the quasiparticle levels and their correction for the basis, and our own scripts extrapolate them in k-points and interpolate them onto a denser mesh of k-points."]}, "run_times": {"this_property": ["G₀W₀@r²SCAN quasiparticle energies with their ground state (16 atoms, 8 k-points, 941 bands, 100 eV screening cutoff): 2.2 min on 4 vCPUs (Intel Xeon).", "G₀W₀@r²SCAN quasiparticle energies with their ground state (16 atoms, 16 k-points, 941 bands, 100 eV screening cutoff): 1.8 min on 16 vCPUs (Intel Xeon).", "r²SCAN single point with band energies (16 atoms, 24 k-points, bands at 2 k-points): 22 s on 4 vCPUs (Intel Xeon).", "G₀W₀@r²SCAN quasiparticle energies without the basis correction, with their ground state (16 atoms, 16 k-points, 941 bands, 100 eV screening cutoff): 1.7 min on 4 vCPUs (Intel Xeon).", "G₀W₀@r²SCAN quasiparticle energies with the basis correction, with their ground state (16 atoms, 16 k-points, 625 bands, 101 eV screening cutoff): 1.8 min on 4 vCPUs (Intel Xeon).", "r²SCAN+SOC single point with band energies (16 atoms, 24 k-points, with a search for the band edges over many further k-points): 46 s on 16 vCPUs (Intel Xeon).", "Together these used 66 vCPU-minutes."]}}